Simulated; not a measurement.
{"formula": "Li3Mn2TaS6", "space_group": "C2/m", "property": "relaxed structure and formation energy", "method": {"name": "r²SCAN", "program": "dft", "known_error": "On compounds other than oxides and halides in our tests, it missed measured formation enthalpies by 0.06 eV per atom and volumes by 1.6% on average. Its competing phases and elements may have used any of our builds. Put on one zero, their energies agreed within 0.13 meV per atom in nine of ten, but about one magnetic run in fifty ended in another state."}, "notes": ["A learned potential took the relaxation's first steps, and DFT finished it. No distortion of lower symmetry was looked for, except any that an order of spins or orbitals brings, so the crystal may be unstable against one.", "The values with spin–orbit coupling rest on a further run, with no atom moved and the spins started along c. All the others leave it out.", "The hull is built from a list of measured and predicted phases of these elements, in the same method. Most of those were relaxed by a learned potential and then loosely by DFT, which in a few left the potential's cell as it was.", "In our tests the cohesive energies of 22 transition metals missed by 0.4 eV per atom on average, and a compound carries its elements' errors in proportion.", "A label such as Li1 counts that element's sites, in the structure's order.", "Our list of phases has no other structure of this formula, so none was compared.", "r²SCAN can choose the wrong magnetic order, or give one to a crystal that really has none."], "caution": "Some of these results are doubtful; see the notes after them.", "structure": {"cell": {"a": 6.282, "b": 10.882, "c": 6.369, "beta": 109.25}, "sites": [["Li", "2a", 0, 0, 0], ["Li", "4g", 0, 0.3361, 0], ["Mn", "4h", 0, 0.1673, 0.5], ["Ta", "2d", 0, 0.5, 0.5], ["S", "4i", 0.2571, 0, 0.7338], ["S", "8j", 0.2388, 0.3397, 0.7371]], "relaxed_in": "r²SCAN", "before_relaxation": {"source": "a calculated one from the Alexandria database", "space_group": "C2/m", "cell": {"a": 6.284, "b": 10.872, "c": 6.378, "beta": 109.26}, "sites": [["Li", "2a", 0, 0, 0], ["Li", "4g", 0, 0.3351, 0], ["Mn", "4h", 0, 0.1675, 0.5], ["Ta", "2d", 0, 0.5, 0.5], ["S", "4i", 0.2543, 0, 0.7336], ["S", "8j", 0.2401, 0.3384, 0.7373]]}}, "values": {"formation_energy_eV_per_atom": -1.273, "energy_above_hull_meV_per_atom": 26, "cohesive_energy_eV_per_atom": 4.35, "band_gap_eV": 0.58, "gap_is_direct": false, "least_direct_gap_eV": 0.63, "density_g_per_cm3": 4.07, "volume_Å3_per_atom": 17.12, "magnetic_order": "antiferromagnetic", "kind_of_order_is_decided_in_this_method": true, "net_moment_μB_per_formula_unit": 0.0, "formation_energy_with_spin_orbit_eV_per_atom": -1.272, "band_gap_with_spin_orbit_eV": 0.56, "dimensions_of_bonding": 3, "is_polar": false, "nearest_neighbours_Å": {"Ta–S": 2.46, "Mn–S": 2.56, "Li–S": 2.58}, "neighbours": {"Li1": "6 S (4 at 2.59 and 2 at 2.70 Å) [LiS₆ octahedron, angles 85 to 95°]", "Li2": "6 S (2 at 2.58, 2 at 2.59 and 2 at 2.71 Å) [LiS₆ octahedron, angles 85 to 94°]", "Mn": "6 S (4 at 2.56 and 2 at 2.57 Å) [MnS₆ octahedron, angles 85 to 92°]", "Ta": "6 S (2 at 2.46 and 4 at 2.47 Å) [TaS₆ octahedron]", "S1": "1 Ta at 2.46 Å, 2 Mn at 2.56 Å and 3 Li (2 at 2.58 and 1 at 2.70 Å)", "S2": "1 Ta at 2.47 Å, 2 Mn at 2.56 and 2.57 Å and 3 Li (2 at 2.59 and 1 at 2.71 Å)"}, "shortest_distances_of_other_pairs_Å": {"Li–Li": 3.57, "Mn–Mn": 3.62, "Mn–Ta": 3.62, "Li–Ta": 3.65, "Li–Mn": 3.66}, "lowest_mixture_of_other_formulas": [{"formula": "Li3TaS4", "space_group": "I-43m", "share_of_atoms": 0.667, "formation_energy_eV_per_atom": -1.388, "structure_is_by_analogy": true}, {"formula": "MnS", "space_group": "F-43m", "share_of_atoms": 0.333, "formation_energy_eV_per_atom": -1.12, "structure_is_from": "the Materials Project"}], "energy_above_that_mixture_meV_per_atom": 26}, "notes_on_the_results": {"notes": ["Through its 6 S, each Li shares edges with 6 Li, 4 Mn and 2 Ta, and corners with 4 Mn and 2 Ta. Through its 6 S, Mn shares edges with 6 Li, 3 Mn and 3 Ta, and corners with 6 Li. Through its 6 S, Ta shares edges with 6 Li and 6 Mn, and corners with 6 Li.", "The formation energy is relative to bcc Li, antiferromagnetic δ-Mn (lower in r²SCAN than its usual form), bcc Ta and orthorhombic S₈.", "The MnS in the mixture lies 45 meV per atom below its usual form, which is in space group Fm-3m (COD 9008675).", "The band gap is indirect, from the zone-boundary point k = (0, 1, 0) to the zone-boundary point k = (0.5, 0.5, −0.5). The least direct gap lies at the zone-boundary point k = (0, 1, 0). Here k is in the reciprocal axes of the conventional cell.", "Without a U, the gap in r²SCAN of a compound with moments on an open d shell can be several times too narrow."]}, "run_times": {"relaxation_and_ground_state": ["The learned potential PET-OMat, first guess at the structure, which DFT may not use (12 atoms): 15 s on 4 vCPUs (Intel Xeon).", "r²SCAN single point, 6 runs (12 atoms, spin-polarised): from 19 s (60 k-points) to 35 s (100 k-points, light settings) on 4 vCPUs (Intel Xeon), summing to 2.3 min.", "r²SCAN single point, 14 runs (spin-polarised): from 6 s (24 atoms, 50 k-points, light settings) to 21 s (12 atoms, 192 k-points) on 16 vCPUs, summing to 2.9 min.", "r²SCAN relaxation, 2 runs (12 atoms, spin-polarised): 14 s (100 k-points, 5 steps) and 16 s (96 k-points, 6 steps) on 16 vCPUs (Intel Xeon).", "r²SCAN single point with band energies, 2 runs (12 atoms, 192 k-points, spin-polarised): 20 s (bands at 25 k-points) and 47 s (bands at 189 k-points) on 16 vCPUs (Intel Xeon).", "r²SCAN single point with band energies (12 atoms, 4×4×4 k-mesh, bands at 10 k-points, spin-polarised): 28 s on 4 vCPUs (Intel Xeon).", "r²SCAN+SOC single point with band energies (12 atoms, 4×4×4 k-mesh, bands at 10 k-points): 24 s on 16 vCPUs (Intel Xeon).", "Together these used 91 vCPU-minutes."]}}